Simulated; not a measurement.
{"material": "amorphous Hf₅₃Sc₄₇ oxide", "family": "amorphous high-κ oxides", "design": {"base": "Hf", "second": "Sc", "second_percent": 47, "third": null, "third_percent": 0, "fourth": null, "fourth_percent": 0, "nitrogen": 0}, "nominal_atomic_percent": {"Hf": 19.17, "O": 63.83, "Sc": 17.0}, "method": "One cell of this glass, which learned potentials quenched from the melt and DFT then relaxed. One cell's values scatter about the glass's. Springs kept the hot anions from pairing. So fast a quench leaves more disorder than a real glass has, and the composition may really crystallise or unmix. VASP then calculated the cells in r²SCAN+rVV10 at one k-point, without spin. A cell counts as relaxed if no force is over 0.15 eV/Å. A learned potential proposes how the ions follow a strain or a field, and directions in which it slides are pinned. That can leave one cell's modulus a fifth too high. The moduli are Voigt's averages, an upper bound. Neighbours are counted within 1.32 times the cation's usual distance to its three nearest anions, and their means are over the cations. The mean bond length averages each kind of bond's median. The formation energy is from the elements' crystals and molecules, whose runs had their own cutoff and k-meshes, with no correction. The electrons' responses are plain r²SCAN's. The spectrum is of independent electrons on a finer mesh, with the empty bands raised by HSE06's shift. Tauc's line is fitted where α is 30,000 to 200,000 per cm, and no gap is given where it ends well below the cells' lowest transitions. The index is at 633 nm, from ε∞ in a finite field, with that spectrum's dispersion.", "check_against_measurements": {"summary": "Against measurements on dense films and bulk glasses of oxides and oxynitrides, this method's mean error, and its root-mean-square error in a change, were: density 1% low and 5% (45 cases); Young's modulus 18% low and 21% (29 cases); index 1% high and 3% (34 cases); dielectric constant κ 3% low and 37% (76 cases); Tauc gap 13% low and 23% (31 cases, and 1 with no value). Over amorphous materials of all sorts, they were 1% high and 2% for 50 bond lengths, and 1% high and 13% for 53 coordination numbers. No formation energy or thermal conductivity was compared.", "properties": {"density": {"bar": "met", "least_change_taken_as_resolved": "12%"}, "Young's modulus": {"bar": "missed, with an error in a change of 21% (23% among films), against a bar of 11% and 64% for predicting no change", "least_change_taken_as_resolved": "26%"}, "refractive index": {"bar": "missed, with an error in a change of 4.1% among films, against a bar of 3.5% and 19% for predicting no change", "least_change_taken_as_resolved": "7%"}, "dielectric constant κ": {"bar": "missed, with an error in a change of 37% (45% among films), against a bar of 15% and 90% for predicting no change", "least_change_taken_as_resolved": "57%"}, "Tauc gap": {"bar": "missed, with an error in a change of 23%, against a bar of 9% and 39% for predicting no change", "least_change_taken_as_resolved": "26%"}, "mean bond length": {"bar": "missed, with an error in a change of 2.7% among films, against a bar of 2% and 22% for predicting no change", "least_change_taken_as_resolved": "4%"}, "mean coordination number": {"bar": "missed, with an error in a change of 13% (15% among films), against a bar of 10% and 69% for predicting no change", "least_change_taken_as_resolved": "17%"}}}, "atoms_in_the_cell": {"Hf": 19, "O": 65, "Sc": 18}, "density_g_per_cm3": 6.802, "youngs_modulus_gpa": 125.725, "mean_coordination": 6.081, "mean_bond_length_angstrom": 2.103, "formation_energy_ev_per_atom": -3.761, "static_dielectric_constant": 19.736, "refractive_index": 2.071, "tauc_gap_ev": 5.398, "bulk_modulus_gpa": 124.533, "shear_modulus_gpa": 47.203, "electronic_dielectric_constant": 4.16, "hse06_gap_between_levels_at_gamma_ev": 5.226, "failures": [], "structure_from_the_learned_potential": {"cubic_cell_side_angstrom": 10.85, "positions_angstrom": {"Hf": [[6.743, 3.531, 9.825], [4.792, 5.902, 5.188], [1.773, 3.143, 5.251], [3.711, 7.98, 3.134], [0.992, 2.175, 1.547], [3.781, 3.157, 8.147], [0.706, 1.92, 8.689], [0.239, 10.044, 10.509], [5.859, 0.585, 8.275], [3.634, 0.722, 10.62], [7.976, 9.231, 8.492], [10.796, 7.985, 8.284], [9.738, 1.502, 3.874], [10.774, 7.468, 1.541], [0.505, 6.58, 4.724], [4.884, 8.233, 8.135], [8.702, 9.321, 2.902], [7.907, 4.554, 4.954], [5.895, 4.233, 2.223]], "O": [[5.068, 0.212, 1.139], [10.449, 9.622, 1.567], [8.73, 7.529, 1.694], [6.774, 6.046, 5.744], [2.495, 6.097, 0.57], [5.019, 1.953, 9.579], [8.223, 0.515, 2.99], [2.57, 2.065, 9.51], [6.674, 8.298, 7.135], [5.218, 4.457, 8.92], [7.001, 2.856, 0.815], [6.697, 7.948, 9.694], [6.306, 5.464, 0.49], [4.645, 9.96, 6.995], [7.964, 4.647, 2.889], [4.614, 10.036, 9.477], [3.539, 4.365, 6.295], [8.199, 4.83, 9.62], [0.293, 5.797, 2.755], [7.278, 9.719, 1.52], [8.636, 3.983, 6.795], [2.563, 6.535, 4.221], [9.383, 6.019, 5.115], [4.018, 6.912, 6.912], [0.769, 9.946, 8.452], [7.308, 2.201, 8.468], [7.741, 8.692, 4.537], [10.572, 8.169, 3.66], [0.249, 1.23, 10.633], [1.018, 4.918, 5.868], [3.185, 9.916, 3.473], [2.243, 10.128, 0.02], [5.64, 2.204, 2.851], [2.714, 4.746, 8.951], [9.91, 2.665, 2.22], [0.934, 7.581, 6.476], [0.548, 6.08, 8.452], [0.786, 7.953, 10.427], [10.061, 1.068, 7.661], [7.118, 10.588, 9.671], [5.005, 7.953, 4.666], [5.317, 0.21, 4.575], [4.523, 8.206, 1.317], [1.794, 3.461, 3.274], [2.885, 1.554, 1.439], [0.723, 0.886, 3.053], [1.672, 10.313, 5.514], [5.846, 4.151, 4.506], [8.947, 6.972, 8.096], [10.752, 2.373, 5.356], [4.912, 1.869, 6.897], [7.329, 0.012, 6.962], [9.98, 10.463, 4.57], [3.417, 1.901, 4.621], [1.856, 8.174, 2.138], [4.595, 5.791, 3.075], [10.844, 3.652, 9.014], [4.144, 4.125, 1.168], [9.48, 8.999, 9.75], [3.884, 7.328, 9.584], [2.111, 2.039, 7.058], [9.466, 9.046, 6.981], [10.035, 5.903, 0.274], [0.945, 4.018, 0.912], [7.86, 2.371, 4.961]], "Sc": [[2.592, 5.004, 2.302], [2.25, 5.868, 7.217], [1.078, 5.191, 10.186], [9.551, 5.018, 8.174], [8.473, 1.963, 6.904], [5.911, 9.298, 0.244], [3.382, 0.341, 5.889], [7.948, 6.573, 10.749], [1.056, 9.836, 3.542], [2.769, 8.154, 0.204], [4.288, 5.487, 10.466], [6.888, 1.015, 1.65], [10.813, 10.454, 6.456], [5.69, 2.163, 4.928], [8.29, 7.438, 6.046], [9.787, 4.601, 1.862], [4.029, 0.815, 2.927], [6.147, 9.52, 5.455]]}}, "structure_relaxed_by_dft": {"cubic_cell_side_angstrom": 10.856, "positions_angstrom": {"Hf": [[6.734, 3.53, 9.816], [4.79, 5.904, 5.196], [1.771, 3.11, 5.268], [3.726, 7.978, 3.16], [1.0, 2.188, 1.577], [3.757, 3.144, 8.139], [0.68, 1.957, 8.729], [0.247, 10.065, 10.531], [5.847, 0.604, 8.249], [3.637, 0.716, 10.6], [7.986, 9.254, 8.502], [10.799, 7.992, 8.309], [9.726, 1.494, 3.873], [10.8, 7.466, 1.547], [0.499, 6.567, 4.733], [4.908, 8.236, 8.137], [8.722, 9.314, 2.891], [7.895, 4.548, 4.959], [5.904, 4.248, 2.222]], "O": [[5.083, 0.221, 1.12], [10.464, 9.622, 1.582], [8.758, 7.528, 1.683], [6.774, 6.047, 5.749], [2.484, 6.122, 0.58], [5.011, 1.96, 9.566], [8.239, 0.505, 2.962], [2.561, 2.045, 9.523], [6.696, 8.294, 7.142], [5.211, 4.459, 8.918], [7.003, 2.87, 0.814], [6.71, 7.959, 9.69], [6.304, 5.471, 0.482], [4.679, 9.95, 6.971], [7.964, 4.661, 2.894], [4.6, 10.046, 9.454], [3.551, 4.383, 6.274], [8.189, 4.838, 9.608], [0.306, 5.788, 2.764], [7.293, 9.719, 1.498], [8.627, 3.982, 6.799], [2.57, 6.552, 4.242], [9.392, 5.995, 5.137], [4.021, 6.919, 6.925], [0.767, 9.939, 8.466], [7.303, 2.201, 8.462], [7.779, 8.66, 4.534], [10.575, 8.156, 3.655], [0.24, 1.236, 10.672], [1.023, 4.903, 5.853], [3.209, 9.956, 3.599], [2.249, 10.129, 0.027], [5.635, 2.216, 2.844], [2.713, 4.756, 8.962], [9.927, 2.693, 2.25], [0.905, 7.573, 6.479], [0.557, 6.089, 8.459], [0.78, 7.966, 10.453], [10.061, 1.082, 7.691], [7.088, 10.603, 9.664], [5.008, 7.989, 4.701], [5.385, 0.187, 4.517], [4.518, 8.254, 1.343], [1.814, 3.441, 3.271], [2.883, 1.538, 1.423], [0.707, 0.87, 3.054], [1.622, 10.279, 5.526], [5.838, 4.152, 4.498], [8.954, 6.986, 8.14], [10.749, 2.341, 5.367], [4.923, 1.891, 6.888], [7.339, 0.009, 6.952], [9.966, 10.456, 4.573], [3.411, 1.836, 4.644], [1.875, 8.214, 2.168], [4.611, 5.842, 3.078], [10.809, 3.682, 9.076], [4.14, 4.142, 1.184], [9.489, 9.041, 9.759], [3.921, 7.346, 9.617], [2.029, 2.228, 7.14], [9.459, 9.046, 6.991], [10.052, 5.9, 0.271], [0.969, 4.03, 0.92], [7.858, 2.364, 4.951]], "Sc": [[2.568, 5.008, 2.303], [2.251, 5.869, 7.21], [1.077, 5.194, 10.192], [9.558, 5.026, 8.17], [8.476, 1.963, 6.904], [5.911, 9.308, 0.242], [3.45, 0.061, 5.625], [7.954, 6.571, 10.726], [1.037, 9.836, 3.55], [2.777, 8.165, 0.215], [4.282, 5.483, 10.459], [6.906, 1.019, 1.631], [10.788, 10.463, 6.474], [5.659, 2.166, 4.938], [8.3, 7.422, 6.06], [9.784, 4.615, 1.858], [4.054, 0.848, 2.872], [6.225, 9.527, 5.452]]}}, "run_times": ["melt and quench on the learned potential PET-MAD-S 1.6 (with VASP's single points, to correct its pressure), 6 runs (97 to 102 atoms): 6,045 to 9,091 s each on 4 vCPUs (AMD EPYC, Intel Xeon).", "r²SCAN+rVV10 relaxation in VASP, 6 runs (97 to 102 atoms): 336 to 1,032 s each on 16 vCPUs (AMD EPYC, Intel Xeon).", "r²SCAN response to a field in VASP, 4 runs (97 to 102 atoms): 1,731 to 1,944 s each on 16 vCPUs (AMD EPYC).", "r²SCAN+rVV10 force constants in VASP, 4 runs (97 to 102 atoms): 698 to 945 s each on 16 vCPUs (AMD EPYC, Intel Xeon).", "r²SCAN+rVV10 elastic constants in VASP, 6 runs (97 to 102 atoms): 1,049 to 1,805 s each on 16 vCPUs (AMD EPYC, Intel Xeon).", "HSE06 levels in VASP, 4 runs (97 to 102 atoms): 169 to 380 s each on 16 vCPUs (AMD EPYC, Intel Xeon).", "r²SCAN optical spectrum in VASP, 4 runs (97 to 102 atoms): 543 to 1,012 s each on 16 vCPUs (AMD EPYC, Intel Xeon)."]}